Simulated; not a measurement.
{"formula": "C12H18S6", "space_group": "R-3", "property": "spin–orbit splittings at the band edges", "method": {"name": "r²SCAN with spin–orbit coupling", "program": "dft", "known_error": "In our tests on 11 semiconductors with no atom heavier than tellurium, r²SCAN's split-off energies were typically 5% under the measured ones (in Carrier and Wei, arXiv:cond-mat/0403409), while its gaps are usually too narrow, and its spin splittings have had only one test against measurement (Sakano et al., arXiv:1205.3005)."}, "notes": ["The bands, and so the gap, were made self-consistent with spin–orbit coupling, with no atom moved.", "The crystal has an inversion, which with time reversal keeps every level twofold, so no band's spins are split.", "Coordinates of k are in the reciprocal axes of the conventional cell.", "The remaining notes are on the crystal's structure and ground state.", "In a crystal of molecules, the gap in r²SCAN+rVV10 was typically 35 to 45% narrower than by G₀W₀ in our tests."], "values": {"r²SCAN_gap_without_the_coupling_eV": 3.68, "r²SCAN_gap_with_the_coupling_eV": 3.68, "valence_top_at": "zone-boundary point k = (0.5, 0, 0.5)", "conduction_bottom_at": "near k = (0.39, 0.25, 0.47)", "valence_spin_splitting_meV": 0, "valence_spin_splitting_coefficient_α_eV_Å": 0, "conduction_spin_splitting_meV": 0, "conduction_spin_splitting_coefficient_α_eV_Å": 0}, "structure": {"cell": {"a": 15.929, "c": 5.1}, "sites": [["C", "18f", 0.0186, 0.0959, 0.0006], ["C", "18f", 0.0391, 0.1986, 0.9975], ["H", "18f", 0.0152, 0.7923, 0.8966], ["H", "18f", 0.0983, 0.2176, 0.555], ["H", "18f", 0.0844, 0.5271, 0.749], ["S", "18f", 0.0353, 0.2411, 0.6651]], "relaxed_in": "r²SCAN+rVV10", "starting_structure": "a measured one from the Crystallography Open Database"}, "ground_state": {"method": "r²SCAN+rVV10", "program": "dft", "energy_above_hull_meV_per_atom": 102, "magnetic_order": "none"}, "notes_on_the_results": {"notes": ["Without the coupling, the valence edge at the zone-boundary point k = (0.5, 0, 0.5) has three levels within 255 meV. With it, the second pair of levels there lies 146 meV lower than the first, and the third 256 meV lower. The closest fit to one threefold level has a split-off energy of 7.2 meV. That doesn't count as a value, since unrelated levels can fit so small an energy by chance.", "Without the coupling, the conduction edge isn't a threefold level that lies clear of the other bands, so it gets no split-off energy."]}, "run_times": {"this_property": ["r²SCAN single point (36 atoms, 32 k-points): 10 s on 4 vCPUs (Intel Xeon).", "r²SCAN single point (36 atoms, 128 k-points): 5 s on 16 vCPUs (AMD EPYC).", "r²SCAN single point with band energies, 2 runs (36 atoms, 32 k-points): 5 s (bands at 19 k-points) and 8 s (bands at 32 k-points) on 16 vCPUs (AMD EPYC).", "r²SCAN+SOC single point with band energies (36 atoms, 32 k-points, with a search for the band edges over many further k-points): 10 s on 16 vCPUs (AMD EPYC).", "Together these used 8.1 vCPU-minutes."]}}